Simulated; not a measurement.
{"formula": "RaSr2OsO6(O2)", "space_group": "P2/m", "property": "band gap", "method": {"name": "HSE06, without phonons or spin–orbit coupling, but for the values that name the coupling", "program": "dft", "known_error": "In our tests on 13 compounds of Ru, Rh or Os without moments, to which it gave under 2.3 eV, HSE06's gap was always wider than the measured one, by 0.35 eV on average."}, "notes": ["The change that spin–orbit coupling makes to the gap is from HSE06 made self-consistent with it.", "Coordinates of k are in the reciprocal axes of the conventional cell.", "The remaining notes are on the crystal's structure and ground state.", "Nearly all the compounds of Ra from which the hull is built are copies of like elements' compounds, so a missing competing phase is likelier than usual."], "structure": {"cell": {"a": 4.46, "b": 5.478, "c": 7.281, "beta": 107.49}, "sites": [["Ra", "1a", 0, 0, 0], ["Sr", "2n", 0.3271, 0.5, 0.7067], ["Os", "1g", 0.5, 0, 0.5], ["O", "2m", 0.3874, 0, 0.7283], ["O", "2n", 0.1677, 0.5, 0.0065], ["O", "4o", 0.2111, 0.2413, 0.394]], "relaxed_in": "r²SCAN", "starting_structure": "a guess, made by putting other elements into another crystal's structure, with its cell estimated from like compounds, by learned potentials and a fit to DFT's volumes"}, "values": {"band_gap_eV": 1.18, "gap_type": "indirect", "valence_top_at": "zone-boundary point k = (0, 0.5, 0)", "conduction_bottom_at": "Γ", "least_direct_gap_eV": 1.29, "least_direct_gap_at": "zone-boundary point k = (0, 0.5, 0)", "band_gap_with_spin_orbit_eV": 1.1, "least_direct_gap_with_spin_orbit_eV": 1.21}, "ground_state": {"method": "r²SCAN", "program": "dft", "energy_above_hull_meV_per_atom": 3, "band_gap_eV": 0.44, "band_gap_with_spin_orbit_eV": 0.4, "magnetic_order": "none"}, "run_times": {"this_property": ["HSE06 single point with band energies, 2 runs (12 atoms): 8 s (24 k-points, bands at 1 k-point) and 40 s (96 k-points, bands at 4 k-points) on 16 vCPUs.", "HSE06+SOC single point with band energies (12 atoms, 24 k-points, bands at 1 k-point): 3.1 min on 32 vCPUs (Intel Xeon).", "Together these used 1.8 vCPU-hours."]}}